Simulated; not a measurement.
{"material": "amorphous SiO₂/largely crystalline HfO₂ with an oxide layer of Po", "family": "dipole layers between amorphous silica and largely crystalline hafnia", "design": {"dopant": "Po", "codopant": null, "share": 50}, "added_cations_1e14_per_cm2": {"Po": 7.26}, "method": "Learned potentials made this structure. NEP89 quenched the two films, and PET-MAD relaxed them, and then, with every mass set to 25 u, melted the middle of the stack at 5000 K, held it at 3200 K for 4.5 ps, cooled it to 1400 K in 9 ps and then to 100 K, and relaxed it. r²SCAN at 500 eV (PAW, Γ point, dipole correction) then relaxed it for up to 12 steps, towards 0.12 eV/Å. Atoms tagged 0 stayed where the potentials put them, and those tagged 2 moved as one body. The undoped stacks' and crystalline oxides' values were calculated beforehand in the DFT code, with the same PAW files. A threshold shift is the vacuum step of a blank, which is the same stack with a layer of HfO₂, less this stack's.", "check_against_measurements": "This method missed its check: for six elements, differences between mean shifts were 0.32 V off, where 0.25 was allowed and predicting no change gives 0.44. That supports a large change's direction, and not its size. The other quantities are unchecked. No measured shift was compared for Po.", "limits": "There is no silicon channel, gate metal or fixed charge, and the layer was put at the interface by hand. The potentials have no explicit long-range electrostatics. PET-MAD's energies favour large dipoles more than r²SCAN's do, so it probably exaggerates differences between layers. The slab's free faces can set its gap. The melt's height is fixed by an assumed volume for each oxide, which the added thickness mostly repeats.", "note": "This is one small glass. Its step scatters from glass to glass by 0.6 to 1.2 V, depending on the layer, so only the mean of many is a prediction. A state's shares are as the DFT code divides it among the atoms, and another division would give other shares.", "zero_of_the_shifts": "The blank only adds HfO₂ to HfO₂, which should shift nothing, yet its vacuum step lies 0.26 ± 0.05 V from that of the stack with no layer, for an unknown cause. So the zero of these shifts is unsure by about that much, and those from the blank were mostly more negative than the measured ones.", "threshold_shift_of_all_cells_V": {"mean": -0.785, "standard_error": 0.059, "cells": 126, "mean_from_the_stack_with_no_layer": -0.517}, "r2SCAN": {"vacuum_step_hafnia_less_silica_eV": -0.722, "slab_gap_eV": 2.387, "highest_filled_state_shares": {"O": 0.95, "Si": 0.0, "Hf": 0.05, "Po": 0.0}, "lowest_empty_state_shares": {"O": 0.44, "Si": 0.02, "Hf": 0.01, "Po": 0.54}, "threshold_shift_V": -0.958, "largest_force_left_eV_per_angstrom": 0.326, "dopants": {"Po": {"effective_coordination_number": 3.82, "oxygen_bond_angstrom": 2.089, "share_of_its_oxygens_on_Si": 0.48, "share_of_its_oxygens_on_Hf": 0.35}}, "Si_O_Si_bridges": 37, "oxygens_on_one_Si": 22, "O_O_bonds": 0}, "structure_from_the_learned_potentials": {"cell_angstrom": [10.5, 10.5, 30.0], "elements": "O O Si O O Si O Si Si O O O Si O O O O O O O O O O Si O O O O O Si Si O Si Si O O O O Si O O O O Si Si O Si Si Si O O Si Si O Si O O O Si O O O Si O Si O O Si O O O Si O O Hf O O O Hf O Hf O O O O O O Hf O O Hf O O O O O Hf O Hf O Hf O Hf O Hf Hf O Hf Hf Hf O Hf O O Hf O O Hf O Hf O Hf O O O O O O O O Hf Hf O Hf O O O O Hf O Hf O O O O Po O Po Po O O Po Po O O O O O O Po O O O Po Po O O O", "tags": "101110010000011110111100011001100101111000100010100000101101001000011010121221211211122112111121122211222212222121212122112212211112111222211212111111111111111111111111", "positions_angstrom": [[6.654, 7.651, 11.523], [4.267, 9.809, 8.925], [1.981, 0.257, 11.946], [0.876, 6.432, 16.803], [3.484, 0.127, 12.559], [1.011, 0.326, 6.878], [6.202, 9.382, 7.004], [0.493, 8.636, 13.386], [4.406, 6.244, 7.346], [1.91, 1.123, 5.776], [3.037, 5.492, 7.737], [6.726, 3.792, 5.317], [10.164, 8.204, 6.765], [1.19, 6.494, 10.016], [9.15, 1.241, 17.174], [6.979, 1.68, 14.05], [0.957, 10.14, 13.022], [7.624, 4.59, 7.735], [2.101, 9.807, 10.611], [9.554, 9.26, 16.365], [1.426, 1.735, 11.505], [3.306, 1.488, 9.856], [8.337, 10.475, 7.995], [10.288, 6.881, 9.306], [7.386, 8.302, 9.043], [1.952, 3.753, 9.519], [9.395, 8.708, 13.57], [5.408, 3.419, 7.598], [9.9, 5.67, 8.3], [0.324, 5.422, 17.939], [6.63, 5.218, 14.337], [10.489, 1.35, 7.583], [3.357, 1.663, 6.303], [2.485, 2.685, 10.631], [8.288, 2.269, 6.663], [9.834, 6.283, 14.63], [5.112, 4.732, 13.962], [0.572, 5.021, 12.18], [7.914, 8.146, 10.574], [9.252, 4.658, 5.813], [2.946, 2.609, 7.584], [0.332, 9.541, 6.152], [6.014, 10.155, 12.453], [2.288, 4.052, 7.912], [7.985, 3.82, 6.344], [8.599, 2.178, 9.299], [7.814, 2.81, 10.568], [4.647, 9.438, 7.384], [2.869, 0.001, 9.362], [0.233, 6.815, 6.13], [1.908, 10.267, 8.102], [6.268, 4.406, 8.588], [8.918, 1.454, 7.901], [4.84, 5.424, 5.98], [0.87, 6.525, 15.204], [10.433, 8.205, 8.379], [3.386, 3.362, 11.778], [6.658, 3.864, 10.043], [7.622, 9.087, 7.658], [9.113, 7.024, 10.434], [4.16, 0.255, 6.53], [5.475, 5.844, 8.555], [9.933, 0.326, 16.074], [4.175, 7.852, 7.136], [10.364, 5.351, 6.768], [8.543, 8.26, 6.605], [1.026, 4.237, 6.911], [1.454, 6.288, 11.599], [2.968, 6.035, 12.062], [4.233, 2.712, 5.386], [7.007, 1.723, 11.434], [5.255, 3.833, 6.002], [10.15, 6.467, 19.014], [6.637, 0.858, 24.623], [6.857, 2.503, 20.567], [6.64, 4.357, 24.633], [1.385, 0.855, 24.624], [8.039, 0.747, 20.811], [2.681, 9.598, 24.255], [0.036, 9.561, 19.012], [6.355, 6.162, 20.267], [9.407, 2.605, 22.864], [5.467, 0.921, 21.024], [0.381, 0.882, 20.97], [3.19, 2.518, 20.112], [9.078, 7.857, 24.676], [6.685, 6.104, 22.671], [4.051, 8.2, 19.037], [0.311, 4.363, 21.099], [6.682, 9.607, 22.666], [1.052, 6.186, 20.532], [8.59, 2.794, 19.478], [3.181, 8.262, 17.223], [0.097, 7.861, 21.113], [6.686, 2.614, 22.669], [8.541, 9.522, 11.092], [9.415, 0.883, 19.221], [1.433, 6.101, 22.671], [2.684, 2.601, 24.257], [6.637, 7.858, 24.625], [6.794, 9.596, 20.444], [6.774, 6.806, 14.534], [7.933, 9.604, 24.25], [4.153, 9.6, 22.864], [0.019, 0.855, 23.15], [7.934, 2.603, 24.254], [7.366, 9.621, 14.681], [7.934, 6.104, 24.256], [2.682, 6.099, 24.259], [0.019, 7.854, 23.15], [3.827, 7.851, 24.682], [4.293, 1.129, 19.237], [3.832, 4.35, 24.683], [8.179, 7.195, 17.028], [5.268, 7.852, 23.154], [7.759, 7.76, 20.03], [4.156, 6.102, 22.871], [9.007, 8.209, 18.458], [1.385, 7.851, 24.626], [0.022, 4.355, 23.154], [4.303, 8.116, 14.02], [1.314, 9.467, 20.528], [9.078, 0.852, 24.675], [9.405, 9.605, 22.858], [7.455, 5.17, 18.874], [3.826, 0.846, 24.677], [1.436, 2.611, 22.67], [1.94, 5.514, 14.625], [0.706, 1.964, 18.676], [2.968, 10.102, 19.72], [3.219, 4.496, 13.478], [5.273, 4.354, 23.158], [5.387, 7.967, 21.024], [1.307, 2.731, 20.371], [5.848, 4.31, 21.024], [4.158, 2.604, 22.87], [1.432, 9.602, 22.668], [9.081, 4.352, 24.677], [5.267, 0.852, 23.152], [1.501, 4.814, 18.891], [8.34, 7.785, 15.206], [1.389, 4.354, 24.632], [7.983, 9.928, 18.713], [9.406, 6.104, 22.867], [4.975, 6.487, 18.942], [9.482, 4.232, 13.247], [0.913, 7.677, 12.206], [8.342, 0.119, 12.958], [3.512, 9.388, 15.579], [7.299, 4.397, 15.556], [5.37, 9.377, 16.412], [4.809, 8.51, 12.11], [1.954, 2.377, 16.583], [5.367, 9.764, 19.03], [2.436, 7.599, 20.132], [9.501, 0.91, 14.634], [9.063, 3.416, 11.421], [7.586, 4.9, 12.999], [3.527, 1.342, 17.298], [7.885, 3.729, 17.583], [2.689, 2.878, 14.653], [1.093, 0.563, 16.128], [9.849, 4.341, 17.238], [5.236, 1.569, 12.866], [6.5, 0.548, 15.917], [4.749, 0.809, 14.828], [5.963, 2.236, 18.789], [1.216, 8.09, 14.758]]}, "structure_after_r2SCAN": {"cell_angstrom": [10.5, 10.5, 30.0], "elements": "O O Si O O Si O Si Si O O O Si O O O O O O O O O O Si O O O O O Si Si O Si Si O O O O Si O O O O Si Si O Si Si Si O O Si Si O Si O O O Si O O O Si O Si O O Si O O O Si O O Hf O O O Hf O Hf O O O O O O Hf O O Hf O O O O O Hf O Hf O Hf O Hf O Hf Hf O Hf Hf Hf O Hf O O Hf O O Hf O Hf O Hf O O O O O O O O Hf Hf O Hf O O O O Hf O Hf O O O O Po O Po Po O O Po Po O O O O O O Po O O O Po Po O O O", "tags": "101110010000011110111100011001100101111000100010100000101101001000011010121221211211122112111121122211222212222121212122112212211112111222211212111111111111111111111111", "positions_angstrom": [[6.625, 7.65, 11.509], [4.267, 9.809, 8.925], [2.072, 0.369, 11.944], [1.403, 6.609, 16.719], [3.553, 0.252, 12.591], [1.011, 0.326, 6.878], [6.202, 9.382, 7.004], [0.631, 8.714, 13.35], [4.406, 6.244, 7.346], [1.91, 1.123, 5.776], [3.037, 5.492, 7.737], [6.726, 3.792, 5.317], [10.164, 8.204, 6.765], [1.202, 6.524, 9.988], [9.442, 1.636, 17.072], [7.134, 1.761, 13.956], [1.031, 10.228, 12.975], [7.624, 4.59, 7.735], [2.167, 9.885, 10.634], [9.803, 9.582, 16.35], [1.505, 1.838, 11.504], [3.36, 1.522, 9.831], [8.337, 10.475, 7.995], [10.288, 6.881, 9.306], [7.386, 8.302, 9.043], [1.998, 3.788, 9.527], [9.545, 8.834, 13.59], [5.408, 3.419, 7.598], [9.9, 5.67, 8.3], [0.742, 5.801, 17.944], [6.893, 5.427, 14.176], [10.489, 1.35, 7.583], [3.357, 1.663, 6.303], [2.582, 2.741, 10.623], [8.288, 2.269, 6.663], [10.021, 6.484, 14.764], [5.374, 4.946, 13.807], [0.435, 5.093, 12.096], [7.914, 8.149, 10.584], [9.252, 4.658, 5.813], [2.946, 2.609, 7.584], [0.332, 9.541, 6.152], [6.054, 10.176, 12.553], [2.288, 4.052, 7.912], [7.985, 3.82, 6.344], [8.599, 2.178, 9.299], [7.773, 2.755, 10.566], [4.647, 9.438, 7.384], [2.889, 0.04, 9.344], [0.233, 6.815, 6.13], [1.908, 10.267, 8.102], [6.268, 4.406, 8.588], [8.918, 1.454, 7.901], [4.84, 5.424, 5.98], [1.104, 6.65, 15.146], [10.433, 8.205, 8.379], [3.545, 3.388, 11.742], [6.694, 3.894, 10.05], [7.622, 9.087, 7.658], [9.117, 7.037, 10.429], [4.16, 0.255, 6.53], [5.475, 5.844, 8.555], [10.175, 0.644, 16.002], [4.175, 7.852, 7.136], [10.364, 5.351, 6.768], [8.543, 8.26, 6.605], [1.026, 4.237, 6.911], [1.43, 6.288, 11.574], [2.964, 6.016, 11.954], [4.233, 2.712, 5.386], [6.868, 1.631, 11.273], [5.255, 3.833, 6.002], [10.6, 6.957, 18.911], [6.927, 1.354, 24.594], [7.132, 3.0, 20.54], [6.93, 4.853, 24.604], [1.676, 1.351, 24.595], [8.349, 1.255, 20.731], [2.972, 10.094, 24.226], [0.36, 10.016, 18.971], [6.68, 6.642, 20.321], [9.697, 3.101, 22.835], [5.78, 1.428, 20.977], [0.674, 1.362, 20.902], [3.476, 2.975, 20.071], [9.369, 8.353, 24.647], [6.975, 6.6, 22.642], [4.41, 8.647, 19.104], [0.579, 4.846, 21.068], [6.972, 10.103, 22.637], [1.39, 6.663, 20.543], [8.879, 3.234, 19.333], [3.404, 8.574, 17.336], [0.401, 8.331, 21.061], [6.976, 3.11, 22.64], [8.512, 9.512, 11.16], [9.737, 1.301, 19.14], [1.724, 6.597, 22.642], [2.974, 3.097, 24.228], [6.928, 8.354, 24.596], [7.112, 10.096, 20.415], [6.997, 6.965, 14.646], [8.223, 10.1, 24.221], [4.444, 10.096, 22.835], [0.31, 1.351, 23.121], [8.224, 3.099, 24.225], [7.585, 9.808, 14.687], [8.224, 6.6, 24.228], [2.973, 6.595, 24.23], [0.309, 8.35, 23.122], [4.117, 8.347, 24.652], [4.594, 1.595, 19.214], [4.122, 4.846, 24.654], [8.48, 7.481, 17.133], [5.558, 8.348, 23.125], [8.092, 8.246, 20.064], [4.446, 6.598, 22.842], [9.332, 8.627, 18.483], [1.676, 8.347, 24.598], [0.313, 4.851, 23.125], [4.441, 8.126, 14.016], [1.629, 9.945, 20.517], [9.368, 1.348, 24.646], [9.695, 10.101, 22.829], [7.888, 5.619, 19.076], [4.116, 1.342, 24.648], [1.726, 3.107, 22.641], [2.038, 5.569, 14.46], [1.032, 2.408, 18.595], [3.305, 10.556, 19.731], [3.461, 4.623, 13.407], [5.563, 4.85, 23.129], [5.684, 8.487, 20.981], [1.603, 3.223, 20.329], [6.108, 4.782, 20.999], [4.449, 3.1, 22.841], [1.722, 10.098, 22.638], [9.372, 4.848, 24.648], [5.558, 1.348, 23.122], [1.856, 5.177, 18.945], [8.569, 7.963, 15.277], [1.679, 4.85, 24.603], [8.303, 10.354, 18.669], [9.696, 6.6, 22.838], [5.347, 6.94, 18.942], [9.451, 4.292, 13.272], [0.982, 7.718, 12.18], [8.521, 0.228, 12.956], [3.771, 9.478, 15.6], [7.729, 4.441, 15.16], [5.644, 9.502, 16.384], [4.879, 8.58, 12.107], [2.223, 2.643, 16.562], [5.703, 10.26, 18.968], [2.777, 8.064, 20.173], [9.707, 1.134, 14.526], [8.929, 3.147, 11.657], [7.848, 5.358, 12.782], [3.793, 1.672, 17.273], [8.235, 4.272, 17.682], [3.052, 3.053, 14.636], [1.341, 0.893, 16.045], [10.18, 4.758, 17.298], [5.343, 1.614, 12.831], [6.685, 0.724, 15.871], [4.941, 0.934, 14.852], [6.254, 2.758, 18.742], [1.453, 8.213, 14.676]]}, "run_times": ["melt and quench of 2 cells with the learned potential PET-MAD, 64 runs (168 atoms): 2,073 to 5,626 s each on 4 vCPUs (AMD EPYC, Intel Xeon).", "r²SCAN relaxation, 128 runs (168 atoms): 518 to 2,267 s each on 16 vCPUs (AMD EPYC, Intel Xeon).", "HSE06 single point, 4 runs (168 atoms): 678 to 897 s each on 16 vCPUs (AMD EPYC)."]}